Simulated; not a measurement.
{"formula": "Ag4SiO4", "space_group": "P4_2/n", "property": "point defect", "of": {"defect": "B on Si's site"}, "method": {"name": "r²SCAN supercell at one k-point, searched from several starting structures in PBEsol, corrected for its size, and set against HSE06's band edges", "program": "VASP 6.6.1, with our DFT code for the band edges and the permittivity, and pydefect 0.10.1 for the correction", "known_error": "Twenty-four acceptors' levels were 0.26 eV from measured ones on average, and mostly too deep; formation energies were 0.5 eV off for Schottky and Frenkel pairs, nearly all in halides, and a like calculation of neutral oxygen vacancies was 0.8 eV off."}, "notes": ["Charges from +3 to −1 were calculated, in a supercell of 72 atoms whose images lie 10.5 Å apart. There, at one mean-value k-point, away from Γ, VASP relaxed 15 defect structures with PBEsol, and then, with r²SCAN, the best at each charge that the defect held. A relaxation stops, often at its first step in the second functional, once it is predicted to gain under 4 meV more in the first or 8 meV in the second, and that gain is counted. One that runs out of steps may have up to 50 meV left. The size correction (after Kumagai and Oba) uses a static permittivity of 8.6 to 9.1 by axis.", "Only the nearest neighbours are listed, so longer bonds may be left out.", "The remaining notes are on the crystal's structure and ground state.", "r²SCAN puts Cu's and Ag's filled d levels too high, so such a compound's gap is typically 0.8 to 1.5 eV too narrow, and can close."], "caution": "Some of these results are doubtful; see the notes after them.", "values": {"host_band_gap_eV": 1.85, "stable_charges": [0, -1], "further_charges_may_be_stable": true, "transition_levels": [{"charges": "0/-1", "above_valence_band_eV": null, "below_conduction_band_eV": null}], "formation_energy_with_fermi_level_at_valence_band_top_eV": {"0": null, "-1": 1.59}, "formation_energy_with_fermi_level_in_mid_gap_eV": 0.66, "growth_for_these_energies": {"chemical_potentials_from_elements_at_0_K_eV": {"B": -5.88, "Si": -8.22}, "in_equilibrium_with": ["solid SiO₂ from the Materials Project", "solid Ag₃O from the Materials Project", "solid Ag₃B₅O₉ from the Materials Project"]}}, "structure": {"origin_choice": 2, "cell": {"a": 7.415, "c": 4.758}, "sites": [["Ag", "8g", 0.0733, 0.6389, 0.208], ["Si", "2a", 0.25, 0.25, 0.25], ["O", "8g", 0.0794, 0.1871, 0.0549]], "relaxed_in": "r²SCAN", "starting_structure": "a measured one from the Crystallography Open Database"}, "ground_state": {"method": "r²SCAN", "program": "our DFT code", "energy_above_hull_meV_per_atom": 0, "magnetic_order": "none"}, "notes_on_the_results": {"notes": ["Aligned by the mean electrostatic potential, HSE06's valence-band top lies 0.68 eV below r²SCAN's, and its conduction-band bottom 0.20 eV above r²SCAN's, whose gap is 0.97 eV with the supercell's settings. Unless it is said below, a deep level stays put while those edges move, so its depth changes by that edge's shift.", "The level (0/−1) isn't settled: at a charge of 0, the search for a trapped hole found only one that has at most a quarter of its orbital on any one atom, and whose depth this method can't give. Such a carrier can still be a small polaron that one atom shares with its neighbours. By r²SCAN or r²SCAN+rVV10, with the self-interaction taken out, most that we examined had over two thirds of their orbital on seven atoms. It isn't known whether the defect can turn positive.", "At a charge of −1, it has 4 O at 1.48 Å, where Si had 4 O at 1.64 Å.", "By these energies the crystal can't form from O₂ at 1000 K and 1 bar (−1.10 eV for O), so the growth that needs the least of that gas is taken, whether or not it is the best.", "These further numbers aren't settled. A state at a charge of 0 isn't counted, since a carrier might trap itself more deeply. If it is counted, then by r²SCAN's own states, at +3, +2, +1, 0 and −1, (0/−1) lies 0.23 eV above the valence-band top. A carrier in a wide orbital is counted from its band edge there, and moves with it from r²SCAN to HSE06. The energy of a hole in a wide orbital depends on the cell. At its one k-point, the perfect crystal's highest filled level lies 0.15 eV below the valence-band top. At a charge of 0 the search for a trapped hole found one that is bound by 0.57 eV, but only 19% of it lies on its leading atom. The distortion that traps the hole costs 0.25 eV, so that its light would peak at 1.03 eV.", "These numbers aren't settled, and are only for information. With the Fermi level at the valence-band top, the formation energy came out at 1.55 eV at a charge of +1 and 1.37 eV or less at 0. A bound isn't a run's energy, but that of the next charge with a weakly bound carrier added.", "With the Fermi level at the valence-band top, the formation energy is 2.95 eV at a charge of +3 and 2.10 eV at +2. By these runs those charges are never stable, and in a larger cell the defect may not keep them.", "With the Fermi level less than 0.26 eV below the conduction-band bottom its energy is below zero, so it would form until it had pushed the Fermi level back."]}, "run_times": {"this_property": ["Our DFT code, r²SCAN single point (18 atoms, 45 k-points): 9 s on 4 vCPUs (AMD EPYC).", "Our DFT code, HSE06 single point with band energies (18 atoms, 54 k-points, bands at 2 k-points): 82 s on 16 vCPUs (AMD EPYC).", "Our DFT code, r²SCAN single point with band energies (18 atoms, 64 k-points, bands at 4 k-points): 10 s on 4 vCPUs (AMD EPYC).", "Our DFT code, r²SCAN DFPT Γ-point phonons, permittivity and Born charges with their ground state (18 atoms, 90 k-points, further k-points of its own for the field's response): 4.6 min on 4 vCPUs (Intel Xeon 6975P-C).", "pydefect, finite-size charge corrections, 22 runs: 2 to 3 s each on 4 vCPUs (AMD EPYC), summing to 50 s.", "Its runs, timed or not, include those on the perfect crystal, and any on an element, but not those behind its hull of competing phases."]}}